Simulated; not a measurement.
{"formula": "PtGe2", "space_group": "Pnnm", "property": "dilute substitutional solute", "of": {"solute": "Si"}, "method": {"name": "r²SCAN supercell, relaxed in a fixed cell and corrected for its strain", "program": "dft", "known_error": "In pure non-magnetic metals, plain r²SCAN missed 22 measured heats of solution by 0.13 eV on average and up to 0.5, 32 changes of volume by 0.6 Å³ and up to 3.8, with transition metals' the worst, and 18 bindings with a vacancy by 0.07 eV and up to 0.2, and all three heats at saturation were 0.3 to 0.7 eV too high; no compound was checked."}, "notes": ["One atom of Si took the place of one of Ge or Pt in a supercell of 48 atoms that repeats every 10.3 Å, and the atoms were relaxed in the fixed cell. Each of two unlike sites was calculated.", "The values leave out spin–orbit coupling."], "caution": "The crystal's structure or ground state is in some doubt; see the notes after the results.", "values": {"replaces": "Ge", "heat_of_solution_from_its_element_eV": -0.12, "chemical_potential_of_the_replaced_atom_for_that_heat_from_its_element_eV": 0.0, "heat_of_solution_at_saturation_eV": 0.24, "change_of_volume_Å3_per_solute_atom": -2.3}, "structure": {"cell": {"a": 5.763, "b": 6.227, "c": 2.962}, "sites": [["Pt", "2a", 0, 0, 0], ["Ge", "4g", 0.168, 0.3732, 0]], "relaxed_in": "r²SCAN", "starting_structure": "a measured one from the Crystallography Open Database"}, "ground_state": {"method": "r²SCAN", "program": "dft", "energy_above_hull_meV_per_atom": 16, "magnetic_order": "none"}, "notes_on_the_results": {"notes": ["Its heat of solution on Ge is −0.12 eV, counted from Si (space group Fd-3m), so dissolving it gives off heat. That is for the growth of the host that favours the solute most, with a chemical potential, counted from the element at 0 K, of 0.00 eV for Ge, in equilibrium with elemental Ge. The heat would be 1.10 eV on Pt, in the growth that favours each. At saturation the heat on Ge is 0.24 eV, with chemical potentials, counted from the elements at 0 K, of −0.36 eV for Si and 0.00 eV for Ge, in equilibrium with elemental Ge, solid Pt₂Ge₃ from the Materials Project and solid PtSi from the Materials Project. The higher the heat at saturation, the less dissolves.", "With the Si on Ge, relaxing moves the nearest atoms: 3 Ge by 0.03 Å inwards on average; 3 Pt by 0.06 Å inwards. The Si ends 0.06 Å off the site, and as nearest neighbours has 3 Pt at 2.45 Å and 3 Ge at 2.47 to 2.96 Å. By the cell's stress and the host's bulk modulus, each atom of Si would shrink the crystal by 2.3 Å³, or 13% of a mean atom's volume. This state has no moments, and no run started with one on the solute.", "On Pt the Si would change the volume by +2.2 Å³, and has 6 Ge at 2.62 Å and 2 Pt at 2.76 Å.", "No site between the atoms was calculated. Each cell was relaxed again after the Si had been pushed 0.3 Å off its place, so that no symmetry could hold it. That gained no more than 0.02 eV. A lower form may still have been missed. Zero-point motion and the entropy of vibrations are left out.", "The remaining notes are on the crystal's structure and ground state.", "Learned potentials relaxed some other structures of this formula and put them higher, and DFT didn't calculate them, so one may still be lower."]}, "run_times": {"this_property": ["Choice of a supercell: 3 s on 16 vCPUs (AMD EPYC).", "r²SCAN single point (6 atoms, 1,536 k-points): 19 s on 4 vCPUs (AMD EPYC).", "r²SCAN single point, 2 runs (6 atoms, 1,536 k-points): 28 s each on 4 vCPUs (AMD EPYC).", "r²SCAN single point, 4 runs (48 atoms): from 39 s (3×3×3 k-mesh, spin-polarised) to 2.1 min (192 k-points) on 16 vCPUs (AMD EPYC), summing to 4.7 min.", "r²SCAN relaxation in a fixed cell, 6 runs (48 atoms, 3×3×3 k-mesh): from 21 s (5 steps) to 89 s (6 steps) on 16 vCPUs (AMD EPYC), summing to 5.3 min.", "Together these used 2.7 vCPU-hours.", "Its runs, timed or not, include those on the perfect crystal, but not any shared ones behind its elements' energies and its competing phases."]}}